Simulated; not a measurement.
{"formula": "Sr3PbH2", "space_group": "Cmcm", "property": "effective masses", "method": {"name": "r²SCAN+rVV10 without spin–orbit coupling or phonons, as the bare bands' conductivity masses, averaged over each edge's carriers at 300 K", "program": "The DFT code and BoltzTraP2 26.3.1"}, "notes": ["A carrier's mass is the harmonic mean over directions.", "The distance to the next band is the least at one k-point, among the states within 0.1 eV of the edge.", "Spin–orbit coupling on its heavy atoms can change the masses markedly.", "The remaining notes are on the crystal's structure and ground state.", "The ground state's two gaps alone don't show whether spin–orbit coupling has inverted the bands.", "Without spin–orbit coupling, the gap in r²SCAN+rVV10 of a compound of Pb, Bi or Po can be far wider than the real one, as it is in PbTe and Bi₂Te₃.", "With spin–orbit coupling a gap in r²SCAN+rVV10 is usually too narrow, unless the bands are inverted, so it needn't be nearer the real one than the gap without."], "caution": "Some of these results are doubtful; see the notes after them.", "structure": {"cell": {"a": 9.504, "b": 12.29, "c": 5.551}, "sites": [["Sr", "4c", 0, 0.1097, 0.25], ["Sr", "8g", 0.2018, 0.3866, 0.25], ["Pb", "4c", 0, 0.6961, 0.25], ["H", "8e", 0.1524, 0, 0]], "relaxed_in": "r²SCAN+rVV10", "starting_structure": "a calculated one, made by putting other elements into a structure from the Materials Project or the Crystallography Open Database and relaxing it with the learned potential PET-OMat"}, "values": {"electron_mass_mₑ": 0.26, "electron_masses_by_direction_mₑ": {"along c": 0.12, "along b": 0.53, "along a": 0.57}, "electron_density_of_states_mass_mₑ": 0.32, "effective_density_of_conduction_states_at_300_K_per_cm3": 4.6e+18, "conduction_bottom_at": "Γ", "distance_to_the_next_conduction_band_eV": 0.62, "hole_mass_mₑ": 0.67, "hole_masses_by_direction_mₑ": {"along a": 0.29, "along b": 1.5, "along c": 3.8}, "hole_density_of_states_mass_mₑ": 1.2, "effective_density_of_valence_states_at_300_K_per_cm3": 3.2e+19, "valence_top_at": "Γ", "distance_to_the_next_valence_band_eV": 0.14}, "ground_state": {"method": "r²SCAN+rVV10", "program": "dft", "energy_above_hull_meV_per_atom": 0, "magnetic_order": "none"}, "notes_on_the_results": {"notes": ["Spin–orbit coupling may invert these bands, which would make these masses false."], "on_the_method": {"known_error": "Spin–orbit coupling takes much of this crystal's gap, so these masses can be far off, which our tests don't cover."}}, "run_times": {"this_property": ["r²SCAN+rVV10 single point with band energies, 6 runs (12 atoms, 80 k-points): from 7 s (bands at 42 k-points) to 18 s (bands at 249 k-points) on 16 vCPUs, summing to 63 s.", "BoltzTraP2, band interpolation and Boltzmann transport (12 atoms, 5 bands, 748 irreducible k-points): 19 s on 4 vCPUs (Intel Xeon).", "Together these used 18 vCPU-minutes."]}}